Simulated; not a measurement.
{"formula": "SrPb4S5", "space_group": "Immm", "property": "band gap", "method": {"name": "HSE06, without phonons or spin–orbit coupling, but for the values that name the coupling", "program": "dft", "known_error": "In our tests on 56 compounds of Tl, Pb or Bi, HSE06 without spin–orbit coupling missed the measured gap by 0.5 eV on average, and was usually too wide."}, "notes": ["HSE06's band edges were sought on its k-mesh, at points where the ground state's bands lie at or near their edges, and where its own levels pointed to a narrower gap. So a place that symmetry doesn't fix is usually taken from those bands, and is only rough.", "The change that spin–orbit coupling makes to the gap is from HSE06 made self-consistent with it.", "The gap with the coupling is the one to compare with measurement.", "In our tests on 16 gaps under 4 eV, HSE06 with the coupling was 0.2 eV narrower than measured on average, and it can be 1 eV narrower in an ionic crystal.", "Coordinates of k are in the reciprocal axes of the conventional cell."], "structure": {"cell": {"a": 4.215, "b": 5.954, "c": 21.088}, "sites": [["Sr", "2a", 0, 0, 0], ["Pb", "4i", 0, 0, 0.2004], ["Pb", "4i", 0, 0, 0.3996], ["S", "2d", 0.5, 0, 0.5], ["S", "4j", 0.5, 0, 0.1], ["S", "4j", 0.5, 0, 0.3002]], "relaxed_in": "r²SCAN+rVV10", "starting_structure": "a calculated one from the Alexandria database"}, "values": {"band_gap_eV": 1.45, "gap_type": "direct", "valence_top_at": "near k = (0, 0.46, 0)", "conduction_bottom_at": "near k = (0, 0.46, 0)", "least_direct_gap_eV": 1.45, "band_gap_with_spin_orbit_eV": 0.86, "least_direct_gap_with_spin_orbit_eV": 0.86}, "ground_state": {"method": "r²SCAN+rVV10", "program": "dft", "energy_above_hull_meV_per_atom": 5, "band_gap_eV": 1.21, "band_gap_with_spin_orbit_eV": 0.63, "magnetic_order": "none"}, "notes_on_the_results": {"notes": ["The conduction bands are as low at the zone-boundary point k = (0, 0.5, 0.5), to within 0.01 eV."]}, "run_times": {"this_property": ["HSE06 single point with band energies, 2 runs (10 atoms): 8 s (15 k-points, bands at 2 k-points) and 27 s (64 k-points, bands at 4 k-points) on 16 vCPUs (Intel Xeon).", "HSE06+SOC single point with band energies (10 atoms, 15 k-points, bands at 2 k-points): 81 s on 16 vCPUs (Intel Xeon).", "Together these used 31 vCPU-minutes."]}}